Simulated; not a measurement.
{"formula": "MoSi2", "space_group": "I4/mmm", "property": "relaxed structure and ground state", "method": {"name": "r²SCAN0", "program": "dft", "in_general": "The crystal is relaxed with density functional theory in a plane-wave PAW code, using r²SCAN0, a hybrid of r²SCAN with a quarter of exact exchange, with spin. DFT starts from a learned potential's guess (PET-MAD or PET-OMat) where that lies near the starting structure, and from the starting structure too where the guess goes far. A few collinear magnetic orders are tried wherever a moment survives, and the relaxation keeps the starting symmetry unless such an order lowers it. All this is at 0 K, for perfectly ordered crystals, without zero-point energy, spin–orbit coupling, a Hubbard U or long-range dispersion forces. Here r²SCAN relaxes each crystal first and searches its magnetic orders. r²SCAN0 then relaxes it again on a coarser k-mesh, and its energy is corrected to the usual mesh by the change that r²SCAN shows between the two. In HSE06, where we tested it, that leaves an error of about 2 meV per atom in an insulator, and up to 20 in a metal. Where both functionals give a crystal no moments and a gap of over 0.15 eV, and r²SCAN shows that the coarser mesh displaces its structure, that is corrected in the same way."}, "notes": ["r²SCAN0 began from r²SCAN's result, and ran on a coarser k-mesh. Its energy is corrected to the usual mesh by the change that r²SCAN shows between the two, which in a metal leaves it uncertain by 5 to 20 meV per atom."], "structure": {"cell": {"a": 3.18, "c": 7.77}, "sites": [["Mo", "2a", 0, 0, 0], ["Si", "4e", 0, 0, 0.3364]], "relaxed_in": "r²SCAN0", "starting_structure": "a measured one from the Crystallography Open Database", "before_relaxation": {"space_group": "I4/mmm", "cell": {"a": 3.2, "c": 7.861}, "sites": [["Mo", "2a", 0, 0, 0], ["Si", "4e", 0, 0, 0.333]]}}, "values": {"volume_Å3_per_atom": 13.1, "density_g_per_cm3": 6.43, "formation_energy_eV_per_atom": -0.583, "band_gap_eV": 0.0, "magnetic_order": "none"}, "measured": ["Measured at an unlisted temperature: a = 3.200 Å and c = 7.861 Å (Zeitschrift für Physikalische Chemie (Leipzig) 128, 39, 1927; COD 1010282). Cells that old were often given in kX units, and so may be 0.2% too short. The relaxed volume is 2.4% smaller. In the measured cell, the relaxed fractional coordinates put every atom within 0.03 Å of its measured place."], "notes_on_the_results": {"notes": ["Relaxed MoSi₂: space group I4/mmm, 3 atoms in the primitive cell, 13.10 Å³ per atom, 6.43 g/cm³", "Neighbours: Mo has 10 Si (8 at 2.58 and 2 at 2.61 Å) and 4 Mo at 3.18 Å. Si has 5 Si (1 at 2.54 and 4 at 2.62 Å) and 5 Mo (4 at 2.58 and 1 at 2.61 Å).", "Formation energy: −0.583 eV per atom, from bcc Mo (space group Im-3m) and Si (space group Fd-3m).", "Magnetism: no moments. No lower state with moments came from a search in r²SCAN, or from a start with high spins in r²SCAN0.", "r²SCAN had relaxed the crystal to 13.36 Å³ per atom.", "Band gap (r²SCAN0): none, so it is a metal."]}, "run_times": {"this_calculation": ["r²SCAN single point, 6 runs (3 atoms): from 3 s (864 k-points, spin-polarised, light settings) to 6 s (5,400 k-points) on 4 vCPUs, summing to 28 s.", "r²SCAN relaxation (3 atoms, 972 k-points, 6 steps): 5 s on 4 vCPUs (AMD EPYC 9R45).", "r²SCAN relaxation (3 atoms, 5,400 k-points, 6 steps): 6 s on 16 vCPUs (Intel Xeon).", "r²SCAN0 single point, 3 runs (3 atoms, 512 k-points): from 7.0 min to 19 min (spin-polarised) on 16 vCPUs, summing to 43 min.", "r²SCAN0 relaxation (3 atoms, 512 k-points, 5 steps): 25 min on 16 vCPUs (AMD EPYC).", "Together these used 18 vCPU-hours."]}}